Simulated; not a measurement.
{"formula": "Au7GaBi2", "space_group": "P-4m2", "property": "optical response and colour of a metal", "method": {"name": "r²SCAN", "program": "dft", "known_error": "In our tests on 21 metals, its reflectance near 633 nm missed the measured one by 4 percentage points in the median, but by 19 to 28 in copper, TiN and AuAl₂, and in an earlier test by 38 in VN."}, "notes": ["The spectrum is that of independent particles, without local fields or spin–orbit coupling. The free electrons' damping isn't calculated, but taken as 0.1 eV. The transitions between bands are smeared by 0.1 eV, and their lifetimes, which would smooth peaks and dips, are left out.", "A reflectance is a flat surface's at normal incidence, and the colour is that of its mirror reflection in daylight. They and ε are means over polarisations. The film is free-standing and has that mean ε, and the sunlight is AM1.5G. The sphere is far smaller than the wavelength, and a value for a range is a mean over photon energy.", "r²SCAN puts the filled d bands of Au too high, so any transitions from them begin too low, in a true metal by some tenths of an eV.", "The lowest plasmon is taken as the first energy at which ε₁ rises through zero with an ε₂ under 2, or under 5 if that zero is sharp. The strongest peak of energy loss can lie far higher. Over 8 eV ε₁ often grazes zero, so the plasmon can be many eV wide, and another zero could have counted. Its energy hasn't been tested against measurement."], "values": {"unscreened_plasma_energy_of_free_electrons_eV": 4.57, "least_unscreened_plasma_energy_over_polarisations_eV": 3.23, "polarisation_of_plasmon_and_onset": "across c", "lowest_plasmon_eV": 10.43, "interband_onset_eV": null, "reflectance_percent": {"450 nm": 61, "550 nm": 67, "633 nm": 70, "650 nm": 71}, "permittivity_at_633_nm": {"ε1": -15, "ε2": 19}, "interband_ε2": {"0.5 eV": 132, "0.75 eV": 85, "1 eV": 65, "1.25 eV": 45, "1.5 eV": 33, "2 eV": 19, "3 eV": 12, "5 eV": 5.3}, "plasmonic_quality_−ε1/ε2_at_633_nm": 0.75, "colour_CIELAB": {"L*": 85, "a*": 0, "b*": 4, "C*": 4}, "sunlight_absorbed_by_an_opaque_piece_percent": 28, "daylight_through_a_10_nm_film_percent": 22, "width_of_hyperbolic_range_eV": 0.0, "absorption_of_a_small_sphere_in_water_um2_per_um3": {"400 to 700 nm": 15, "700 to 1350 nm": 2.8}, "mean_interband_ε2_from_800_to_2500_nm": 67}, "structure": {"cell": {"a": 3.892, "c": 13.744}, "sites": [["Au", "1a", 0, 0, 0], ["Au", "1b", 0.5, 0.5, 0], ["Au", "1c", 0.5, 0.5, 0.5], ["Au", "2g", 0, 0.5, 0.1519], ["Au", "2g", 0, 0.5, 0.3542], ["Ga", "1d", 0, 0, 0.5], ["Bi", "2g", 0, 0.5, 0.7489]], "relaxed_in": "r²SCAN", "starting_structure": "a calculated one from the Alexandria database"}, "ground_state": {"method": "r²SCAN", "program": "dft", "energy_above_hull_meV_per_atom": 80, "magnetic_order": "none"}, "notes_on_the_results": {"notes": ["The free electrons' plasma energy is 4.57 eV (5.1 across c and 3.2 along c). The plasmon is given for light polarised across c, where the crystal conducts best. With the transitions between bands, the lowest plasmon lies at 10.43 eV, where that polarisation's ε₁ rises through zero and ε₂, with the free electrons' part, is 1.6.", "For light polarised across c, the ε₂ of the transitions between bands is already over 1 at 0.3 eV, the lowest energy that is looked at, so no onset is given. A clear window, in which it stays under 1 just above the plasmon, is looked for only where the plasmon lies under 5 eV.", "At 633 nm, depending on the polarisation, it reflects 72% across c and 66% along c, a contrast of 6 points.", "The absorption of a small sphere of it in water has no strong, clear peak between 0.5 and 5 eV, but rises to 101 μm² per μm³ by 5 eV. The sphere's plasmon needs ε₁ near −3.5 and a small ε₂."]}, "run_times": {"this_property": ["r²SCAN single point with independent-particle optics (10 atoms, 288 k-points, 152 bands, k·p interpolation between the k-points): 3.8 min on 4 vCPUs (Intel Xeon)."]}}